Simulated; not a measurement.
{"formula": "YCo2GeSi", "space_group": "I4mm", "property": "optical response and colour of a metal", "method": {"name": "r²SCAN", "program": "dft", "known_error": "In our tests on 21 metals, its reflectance near 633 nm missed the measured one by 4 percentage points in the median, but by 19 to 28 in copper, TiN and AuAl₂, and in an earlier test by 38 in VN."}, "notes": ["The spectrum is that of independent particles, without local fields or spin–orbit coupling. The free electrons' damping isn't calculated, but taken as 0.1 eV. The transitions between bands are smeared by 0.1 eV, and their lifetimes, which would smooth peaks and dips, are left out.", "A reflectance is a flat surface's at normal incidence, and the colour is that of its mirror reflection in daylight. They and ε are means over polarisations. The film is free-standing and has that mean ε, and the sunlight is AM1.5G. The sphere is far smaller than the wavelength, and a value for a range is a mean over photon energy. The dip is the lowest clear local minimum from 390 to 750 nm, and its place is only rough.", "The lowest plasmon is taken as the first energy at which ε₁ rises through zero with an ε₂ under 2, or under 5 if that zero is sharp. The strongest peak of energy loss can lie far higher. Over 8 eV ε₁ often grazes zero, so the plasmon can be many eV wide, and another zero could have counted. Its energy hasn't been tested against measurement.", "The remaining notes are on the crystal's structure and ground state.", "r²SCAN puts the magnetic metals Cr, Fe and Co too low in energy beside many of their compounds, so one that has been made can seem unstable, most of all where that element is among its competing phases."], "values": {"unscreened_plasma_energy_of_free_electrons_eV": 3.98, "least_unscreened_plasma_energy_over_polarisations_eV": 3.31, "polarisation_of_plasmon_and_onset": "along c", "lowest_plasmon_eV": 17.14, "interband_onset_eV": null, "reflectance_percent": {"450 nm": 45, "550 nm": 38, "633 nm": 47, "650 nm": 49}, "permittivity_at_633_nm": {"ε1": -2.8, "ε2": 13}, "dip_in_reflectance": {"wavelength_nm": 550, "reflectance_percent": 38}, "interband_ε2": {"0.5 eV": 50, "0.75 eV": 38, "1 eV": 27, "1.25 eV": 20, "1.5 eV": 18, "2 eV": 12, "3 eV": 15, "5 eV": 7.8}, "plasmonic_quality_−ε1/ε2_at_633_nm": 0.21, "colour_CIELAB": {"L*": 70, "a*": 8, "b*": -4, "C*": 9}, "sunlight_absorbed_by_an_opaque_piece_percent": 46, "daylight_through_a_10_nm_film_percent": 42, "width_of_hyperbolic_range_eV": 0.0, "absorption_of_a_small_sphere_in_water_um2_per_um3": {"400 to 700 nm": 16, "700 to 1350 nm": 7.6}, "mean_interband_ε2_from_800_to_2500_nm": 29}, "structure": {"cell": {"a": 3.884, "c": 9.915}, "sites": [["Y", "2a", 0, 0, 0], ["Co", "4b", 0, 0.5, 0.243], ["Ge", "2a", 0, 0, 0.3725], ["Si", "2a", 0, 0, 0.6304]], "relaxed_in": "r²SCAN", "starting_structure": "a calculated one from the Open Quantum Materials Database"}, "ground_state": {"method": "r²SCAN", "program": "dft", "energy_above_hull_meV_per_atom": 3, "magnetic_order": "none"}, "notes_on_the_results": {"notes": ["The free electrons' plasma energy is 3.98 eV (3.3 across c and 5.1 along c). The plasmon is given for light polarised along c, where the crystal conducts best. That polarisation's ε₁ first rises through zero at 1.82 eV, but with an ε₂ of 6.1 that is too damped to count as a plasmon. The lowest zero that is sharp, or has little loss, is the plasmon at 17.14 eV.", "Up to 8 eV, the mean ε₂ of the transitions between bands has local peaks of 50 at 0.5 eV, 14 at 3.0 eV and 10 at 6.1 eV. For light polarised along c, the ε₂ of the transitions between bands is already over 1 at 0.3 eV, the lowest energy that is looked at, so no onset is given. A clear window, in which it stays under 1 just above the plasmon, is looked for only where the plasmon lies under 5 eV.", "At 633 nm, by axis, ε is −4.9 + 18i across c and 1.3 + 4.9i along c. Depending on the polarisation, it reflects 58% across c and 26% along c, a contrast of 32 points.", "Between 0.5 and 5 eV, a small sphere of it in water absorbs with its most prominent peak at 2.16 eV, where its cross-section for each volume is 16 μm² per μm³ and ε is −2.3 + 11i for the polarisation that absorbs most. By 5 eV that cross-section has risen further, to 42. The sphere's plasmon needs ε₁ near −3.5 and a small ε₂.", "From 0.49 eV to 1.67 eV, ε₁ is negative for one polarisation and positive for another, and that is the widest of several such stretches. But to count as hyperbolic it has to be larger in size than ε₂ in both, and no such range is 0.05 eV wide. Within that stretch it comes nearest at 0.71 eV, where ε is 12 + 40i across c and −66 + 50i along c."]}, "run_times": {"this_property": ["r²SCAN single point with independent-particle optics (5 atoms, 864 k-points, 39 empty bands): 8.3 min on 4 vCPUs (AMD EPYC)."]}}